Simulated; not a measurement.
{"formula": "Mg2HgCdS4", "space_group": "I-42m", "property": "vacancy", "of": {"defect": "Cd vacancy", "charge": 0}, "method": {"name": "r²SCAN supercell, relaxed in a fixed cell", "program": "dft", "known_error": "In 25 pure metals the vacancy's energy was 0.3 eV from the measured one on average and up to 1.1 eV off, and five vacancies other than O's in compounds with a gap were 0.2 to 1.1 eV too low; no alloy or metallic compound was checked, and of magnetic compounds only two oxides, whose O vacancies were 0.3 and 0.9 eV too high."}, "notes": ["It is in a supercell of 64 atoms that repeats every 11.6 Å.", "In the compound the chemical potential of Cd is at most its element's, and wherever it is lower, the vacancy costs less by as much.", "Only the neutral defect was calculated, though in a crystal with a gap a charged one may cost less.", "The values leave out spin–orbit coupling.", "The remaining notes are on the crystal's structure and ground state.", "The gap in r²SCAN is typically 20 to 30% too narrow, by our tests."], "caution": "Some of these results are doubtful; see the notes after them.", "structure": {"cell": {"a": 5.799, "c": 11.475}, "sites": [["Mg", "4d", 0, 0.5, 0.25], ["Hg", "2a", 0, 0, 0], ["Cd", "2b", 0, 0, 0.5], ["S", "8i", 0.2479, 0.2479, 0.3673]], "relaxed_in": "r²SCAN", "starting_structure": "a calculated one from the Alexandria database"}, "values": {"formation_energy_with_its_atom_put_in_its_element_eV": 4.02, "element_as": "hcp Cd (space group P6_3/mmc)", "change_of_net_moment_muB": 0.0}, "ground_state": {"method": "r²SCAN", "program": "dft", "energy_above_hull_meV_per_atom": 27, "magnetic_order": "none"}, "notes_on_the_results": {"notes": ["With no atom moved, it would take 5.05 eV in a run without spin, and perhaps far less with spin.", "Relaxing moves the nearest atoms: 4 S by 0.15 to 0.55 Å inwards. That counts only the distance from the site, and the whole move is up to 0.98 Å. The only distance that shortens by 0.4 Å or more, to under 3.6 Å, is S–S, from 4.07 to 2.13 Å.", "The crystal's gap in r²SCAN is 2.03 eV, and the vacancy leaves 4.0 electrons in it, about 0.3 eV above the valence band.", "A learned potential (PET-OMat) gave DFT its first guess. It also pushed the atoms around this vacancy to look for other minima, and the lowest that it reached in that way led DFT to the form that counts. Such a search can miss a still lower one. Two further starting structures for DFT had a new bond between two of the vacancy's anions. Those gave no clearly lower form. Also relaxed: the same site from a starting structure with bonded anions, 0.61 eV higher (its largest move is S's 1.05 Å and its shortest new contact is S–S at 2.11 Å); the same site from its first guess, 0.72 eV higher (its largest move is Hg's 0.17 Å)."]}, "run_times": {"this_property": ["The learned potential PET-OMat, relaxations of a supercell with a vacancy (63 atoms, 1 defect position): 36 s on 16 vCPUs (AMD EPYC).", "r²SCAN relaxation in a fixed cell, 6 runs (9 k-points): from 37 s (64 atoms, 6 steps) to 92 s (63 atoms, 7 steps) on 16 vCPUs (Intel Xeon), summing to 5.9 min.", "r²SCAN single point, 12 runs (63 atoms): from 33 s (16 k-points) to 89 s (9 k-points, spin-polarised) on 16 vCPUs (Intel Xeon), summing to 12 min.", "r²SCAN single point, 2 runs (8 atoms): 5 s (72 k-points) and 6 s (128 k-points) on 4 vCPUs (Intel Xeon).", "Together these used 4.9 vCPU-hours.", "Its runs, timed or not, include those on the perfect crystal, but not any shared ones behind its element's energy."]}}